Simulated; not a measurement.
{"formula": "K3ZnNi2F9", "space_group": "P-3m1", "property": "relaxed structure and formation energy", "method": {"name": "r²SCAN+U (U = 2.4 eV on Ni)", "program": "dft", "known_error": "On oxides and halides with a U in our tests, it missed measured formation enthalpies by 0.03 eV per atom and volumes by 1% on average. Its competing phases and elements may have used any of our builds. Put on one zero, their energies agreed within 0.13 meV per atom in nine of ten, but about one magnetic run in fifty ended in another state."}, "notes": ["A learned potential took the relaxation's first steps, and DFT finished it. No distortion of lower symmetry was looked for, except any that an order of spins or orbitals brings, so the crystal may be unstable against one.", "The hull is built from a list of measured and predicted phases of these elements, in the same method. Most of those were relaxed by a learned potential and then loosely by DFT, which in a few left the potential's cell as it was.", "The energies of the metals with a U, and of O₂, F₂ and Cl₂, each have a shift that is fitted to measured formation enthalpies.", "In our tests on fluorides of Cr and Co, the method favoured the metal's higher valence by about 0.2 eV per metal atom, which bears on the energy above the hull.", "A label such as K1 counts that element's sites, in the structure's order.", "The formation energy is relative to bcc K, hcp Zn, Ni's fitted energy and F₂'s fitted energy.", "Our list of phases has no other structure of this formula, so none was compared.", "In our tests on five chlorides and bromides, the gap in r²SCAN with a U was up to 1.5 eV too narrow. We have tested no fluoride, whose gap may be several eV too narrow.", "r²SCAN+U can choose the wrong magnetic order, or give one to a crystal that really has none."], "caution": "Some of these results are doubtful; see the notes after them.", "structure": {"cell": {"a": 5.691, "c": 6.97}, "sites": [["K", "1a", 0, 0, 0], ["K", "2d", "1/3", "2/3", 0.3319], ["Zn", "1b", 0, 0, 0.5], ["Ni", "2d", "1/3", "2/3", 0.8337], ["F", "3e", 0.5, 0, 0], ["F", "6i", 0.1674, 0.8326, 0.6675]], "relaxed_in": "r²SCAN+U (U = 2.4 eV on Ni)", "before_relaxation": {"source": "a calculated one from the Alexandria database", "space_group": "P-3m1", "cell": {"a": 5.778, "c": 7.076}, "sites": [["K", "1a", 0, 0, 0], ["K", "2d", "1/3", "2/3", 0.3327], ["Zn", "1b", 0, 0, 0.5], ["Ni", "2d", "1/3", "2/3", 0.8346], ["F", "3e", 0.5, 0, 0], ["F", "6i", 0.1679, 0.8321, 0.6683]]}}, "values": {"formation_energy_eV_per_atom": -2.731, "energy_above_hull_meV_per_atom": 2, "band_gap_eV": 5.17, "gap_is_direct": true, "least_direct_gap_eV": 5.17, "density_g_per_cm3": 4.0, "volume_Å3_per_atom": 13.03, "magnetic_order": "antiferromagnetic", "kind_of_order_is_decided_in_this_method": true, "net_moment_μB_per_formula_unit": 0.0, "dimensions_of_bonding": 3, "is_polar": false, "nearest_neighbours_Å": {"Ni–F": 2.0, "Zn–F": 2.02, "K–F": 2.84}, "neighbours": {"K1": "12 F (6 at 2.84 and 6 at 2.85 Å) [KF₁₂ cuboctahedron]", "K2": "12 F (3 at 2.84 and 9 at 2.85 Å) [KF₁₂ cuboctahedron]", "Zn": "6 F at 2.02 Å [ZnF₆ octahedron]", "Ni": "6 F (3 at 2.00 and 3 at 2.01 Å) [NiF₆ octahedron]", "F1": "2 Ni at 2.01 Å (180° apart) and 4 K (2 at 2.84 and 2 at 2.85 Å)", "F2": "1 Ni at 2.00 Å, 1 Zn at 2.02 Å (Ni–F–Zn 180°) and 4 K (1 at 2.84 and 3 at 2.85 Å)"}, "shortest_distances_of_other_pairs_Å": {"K–Ni": 3.47, "K–Zn": 3.48}, "lowest_mixture_of_other_formulas": [{"formula": "KNiF3", "space_group": "Pm-3m", "share_of_atoms": 0.667, "formation_energy_eV_per_atom": -2.675, "structure_is_from": "the Materials Project"}, {"formula": "KZnF3", "space_group": "Pm-3m", "share_of_atoms": 0.333, "formation_energy_eV_per_atom": -2.848, "structure_is_from": "the Materials Project"}], "energy_above_that_mixture_meV_per_atom": 2}, "notes_on_the_results": {"notes": ["Through its 6 F, Zn shares corners with 6 Ni. Through its 6 F, Ni shares corners with 3 Zn and 3 Ni (Ni–F–Ni 180°). That count leaves out K.", "In rougher runs, whose k-points may differ, another magnetic order lies only 1.3 meV per Ni above the one that is given, and has a gap in r²SCAN+U that is about 0.4 eV narrower.", "Occupations of the d shells' natural orbitals, out of 1 for each spin, with U = 2.4 eV on Ni: Ni, majority 1.00 × 5 and minority 1.00 × 3, 0.10 × 2.", "The band gap is direct, at L. The valence bands are as high at K, to within 0.01 eV."]}, "run_times": {"relaxation_and_ground_state": ["The learned potential PET-OMat, first guess at the structure, which DFT may not use (15 atoms): 7 s on 4 vCPUs (AMD EPYC).", "r²SCAN+U single point, 9 runs: from 7 s (15 atoms, 36 k-points, light settings) to 25 s (30 atoms, 18 k-points, spin-polarised, light settings) on 4 vCPUs (Intel Xeon), summing to 2.6 min.", "r²SCAN+U single point, 4 runs (spin-polarised): from 7 s (15 atoms, 243 k-points) to 20 s (30 atoms, 24 k-points, light settings) on 16 vCPUs (Intel Xeon), summing to 60 s.", "r²SCAN+U relaxation (15 atoms, 4×4×4 k-mesh, spin-polarised, 5 steps): 15 s on 16 vCPUs (Intel Xeon).", "r²SCAN+U single point with band energies, 2 runs (15 atoms, 243 k-points, spin-polarised): 21 s (bands at 10 k-points) and 23 s (bands at 40 k-points) on 16 vCPUs (Intel Xeon).", "Together these used 42 vCPU-minutes."]}}